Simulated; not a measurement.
{"formula": "Na4MgTeO6", "space_group": "C2", "property": "point defect", "of": {"defect": "Na on Mg's site"}, "method": {"name": "r²SCAN supercell at one k-point, searched from several starting structures in PBEsol, corrected for its size, and set against HSE06's band edges", "program": "VASP 6.6.1, with our DFT code for the band edges and the permittivity, and pydefect 0.10.1 for the correction", "known_error": "This sort of defect wasn't checked systematically, but donors' levels deeper than 0.1 eV were 0.4 eV from measured ones on average, and anion vacancies' 0.6 eV, and localised holes were up to 0.8 eV too deep; formation energies were 0.5 eV off for Schottky and Frenkel pairs, nearly all in halides, and a like calculation of neutral oxygen vacancies was 0.8 eV off."}, "notes": ["Charges from +1 to −1 were calculated, in a supercell of 96 atoms whose images lie 10.9 Å apart. There, at one mean-value k-point, away from Γ, VASP relaxed eleven defect structures with PBEsol, and then, with r²SCAN, the best at each charge that the defect held. A relaxation stops, often at its first step in the second functional, once it is predicted to gain under 4 meV more in the first or 8 meV in the second, and that gain is counted. One that runs out of steps may have up to 50 meV left. The size correction (after Kumagai and Oba) uses a static permittivity of 6.8 to 10.8 by axis.", "The remaining notes are on the crystal's structure and ground state.", "The gap in r²SCAN is typically 20 to 30% too narrow, by our tests."], "caution": "Some of these results are doubtful; see the notes after them.", "values": {"host_band_gap_eV": 4.6, "stable_charges": [0, -1], "further_charges_may_be_stable": true, "transition_levels": [{"charges": "0/-1", "above_valence_band_eV": 1.8, "below_conduction_band_eV": 2.8, "kind": "hole localised at the defect"}], "formation_energy_with_fermi_level_at_valence_band_top_eV": {"+1": 1.47, "0": 0.63, "-1": 2.44}, "formation_energy_with_fermi_level_in_mid_gap_eV": 0.13, "growth_for_these_energies": {"favours_the_defect": "most", "chemical_potentials_from_elements_at_0_K_eV": {"Na": -1.69, "Mg": -5.12}, "in_equilibrium_with": ["O₂ gas at 1000 K and 1 bar", "solid Na₄TeO₅ from the Materials Project", "solid Na₆TeO₆ (structure by analogy)"]}, "opposite_growth": {"chemical_potentials_from_elements_at_0_K_eV": {"Na": -1.63, "Mg": -3.82}, "in_equilibrium_with": ["solid MgO from the Materials Project", "solid Na₂TeO₃ from the Materials Project"], "adds_to_formation_energy_eV": 1.25}, "unpaired_electrons": {"0": 1, "-1": 0}, "capture_of_a_carrier": {"charge_before": 0, "captures": "electron", "zero_phonon_line_eV": 2.8, "relaxation_energy_eV": 1.33, "mean_phonon_energy_meV": 58, "huang_rhys_factor": 23.2, "classical_barrier_to_nonradiative_capture_eV": 0.4, "emission_peak_if_radiative_eV": 1.47, "emission_width_at_300_K_eV": 0.73}}, "structure": {"cell": {"a": 5.449, "b": 9.397, "c": 5.67, "beta": 109.25}, "sites": [["Na", "2a", 0, 0, 0], ["Na", "2a", 0, 0.3177, 0], ["Na", "2a", 0, 0.6637, 0], ["Na", "2b", 0, 0.1597, 0.5], ["Mg", "2b", 0, 0.8273, 0.5], ["Te", "2b", 0, 0.4927, 0.5], ["O", "4c", 0.2001, 0.6477, 0.7077], ["O", "4c", 0.225, 0.4811, 0.296], ["O", "4c", 0.2361, 0.351, 0.709]], "relaxed_in": "r²SCAN", "starting_structure": "a guess, made by putting other elements into another crystal's structure, and relaxing or resizing it with learned potentials"}, "ground_state": {"method": "r²SCAN", "program": "our DFT code", "energy_above_hull_meV_per_atom": 0, "magnetic_order": "none"}, "notes_on_the_results": {"notes": ["Aligned by the mean electrostatic potential, HSE06's valence-band top lies 0.86 eV below r²SCAN's, and its conduction-band bottom 0.27 eV above r²SCAN's, whose gap is 3.48 eV with the supercell's settings. These values leave out spin–orbit coupling, which hardly changes the ground state's gap. Unless it is said below, a deep level stays put while those edges move, so its depth changes by that edge's shift.", "At the level (0/−1) the hole is localised on a pair of O that were 2.70 Å apart. Its energy is taken from the orbital that it empties, in the distorted cell with that orbital filled, since r²SCAN would spread it out, and moves with the valence-band top from r²SCAN to HSE06. It isn't known whether the defect can turn positive, since no starting structure put a second hole into the first one's distortion.", "At a charge of −1, it has 6 O at 2.30 Å, where Mg had 6 O at 2.13 to 2.16 Å. At a charge of 0 the defect has the localised hole. It is shared by two O, which close from 2.70 to 2.41 Å and hold 53% and 39% of its orbital.", "At a charge of 0 the defect can capture an electron from the conduction-band bottom, which frees 2.80 eV. The atoms then move, by 2.4 amu^½ Å in mass-weighted distance, and give 1.33 eV to phonons, so the emission peaks at 1.47 eV. Of that relaxation, 0.39 eV is the correction for the cell's size, mostly for the ions' polarisation beyond it. The motion and its forces are only those within the cell. By the forces that set off that motion, the phonons' mean energy is 58 meV, and so the Huang–Rhys factor is 23. That makes the band 0.65 eV wide at half its height in the cold, and 0.73 eV at 300 K. The two states' parabolas cross 0.40 eV up, which is the classical barrier to capture without light. Any error in HSE06's gap passes into these energies. Stiff modes rule the phonons' mean energy, so the Huang–Rhys factor is a lower bound. The electron is taken from its band's edge, though by this method it first traps itself in this crystal, by 0.48 eV, which would lower the zero-phonon line by as much. In our tests in GaN, this method's emission peaks were 0.15 to 0.9 eV too low.", "By this method a hole also traps itself in the perfect crystal, by 1.04 eV, so no more than the rest of its depth binds it to the defect.", "O₂ is taken as no richer than at 1000 K and 1 bar, and all else is at 0 K. With the Fermi level less than 2.17 eV below the conduction-band bottom its energy is below zero, so it would form until it had pushed the Fermi level back.", "Only the nearest neighbours are listed, so longer bonds may be left out. HSE06 often makes so wide a gap too narrow, by a few tenths of an eV or, in the widest, by over 2 eV, so levels may lie further from one edge or both than is given, and one just inside the true gap may be missed. The edges' error also passes into the formation energies of charged states, and of those with a shallow or localised carrier.", "Another form of this crystal is 1 meV per atom lower, so this one may be unstable to a distortion that this supercell can't hold."]}, "run_times": {"this_property": ["Our DFT code, r²SCAN single point (12 atoms, 84 k-points): 12 s on 4 vCPUs (Intel Xeon).", "Our DFT code, HSE06 single point with band energies (12 atoms, 36 k-points, bands at 1 k-point): 48 s on 16 vCPUs (Intel Xeon).", "Our DFT code, r²SCAN single point with band energies (12 atoms, 135 k-points, bands at 4 k-points): 17 s on 4 vCPUs (Intel Xeon).", "Our DFT code, r²SCAN DFPT Γ-point phonons, permittivity and Born charges with their ground state (12 atoms, 84 k-points, further k-points of its own for the field's response): 41 s on 16 vCPUs (Intel Xeon).", "pydefect, finite-size charge corrections, 18 runs: 1 to 3 s each on 4 vCPUs (AMD EPYC), summing to 40 s.", "Its runs, timed or not, include those on the perfect crystal, and any on an element, but not those behind its hull of competing phases."]}}